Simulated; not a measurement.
{"formula": "HfCuAl", "space_group": "P-6m2", "property": "electric field gradients and quadrupole couplings", "method": {"name": "r²SCAN", "program": "dft", "known_error": "In our tests on 74 crystals, 83 quadrupole couplings of various elements lay typically 10% from the measured ones, and within 25% four times in five, though small ones can be far off."}, "notes": ["The gradients are for atoms at rest. Vzz is the tensor's principal value of largest size. A coupling is the size of eQVzz/h, for the isotope's tabulated quadrupole moment Q (Stone, IAEA, INDC(NDS)-0833, 2021). A site's number counts its element's sites in the structure's order.", "Spin–orbit coupling is left out, which can move the gradients at and beside Hf. In our tests it moved some heavy elements' by next to nothing, and Bi's in Bi₂Se₃ by over half."], "caution": "Some of these results are doubtful; see the notes after them.", "structure": {"cell": {"a": 4.239, "c": 6.279}, "sites": [["Hf", "1a", 0, 0, 0], ["Hf", "1b", 0, 0, 0.5], ["Cu", "2h", "1/3", "2/3", 0.2435], ["Al", "2i", "2/3", "1/3", 0.2523]], "relaxed_in": "r²SCAN", "starting_structure": "a calculated one from the Alexandria database"}, "values": {"sites": {"Hf1": {"Vzz_1e21_V_per_m2": -27.8, "asymmetry": 0.0, "isotope": "177Hf", "quadrupole_coupling_size_MHz": 2262, "highest_NQR_line_MHz": 485}, "Hf2": {"Vzz_1e21_V_per_m2": -28.2, "asymmetry": 0.0, "isotope": "177Hf", "quadrupole_coupling_size_MHz": 2299, "highest_NQR_line_MHz": 493}, "Cu": {"Vzz_1e21_V_per_m2": 3.85, "asymmetry": 0.0, "Vzz_axis": "along c", "isotope": "63Cu", "quadrupole_coupling_size_MHz": 20.5, "highest_NQR_line_MHz": 10.2}, "Al": {"Vzz_1e21_V_per_m2": 2.45, "asymmetry": 0.0, "isotope": "27Al", "quadrupole_coupling_size_MHz": 8.69, "highest_NQR_line_MHz": 2.61}}}, "ground_state": {"method": "r²SCAN", "program": "dft", "energy_above_hull_meV_per_atom": 58, "magnetic_order": "none"}, "notes_on_the_results": {"notes": ["By Löwdin's projections, Cu's d orbitals hold 9.65 electrons, and dxy + dx²−y² − (dxz + dyz)/2 − dz² is −0.06, with z along the axis of Vzz. These counts move charge from anions to cations, so they compare only between sites with like neighbours, and to about 0.03 electron. A positive imbalance makes Vzz more positive, but uneven p orbitals, which aren't counted, often outweigh it.", "At Hf1, Hf2 and Al, a coarser mesh of k-points may change the gradient by up to a quarter, or by 0.04 × 10²¹ V/m² where it is small.", "The remaining notes are on the crystal's structure and ground state.", "The crystal lies 58 meV per atom above another structure of this formula, one from Alexandria in space group P-62m."]}, "run_times": {"this_property": ["r²SCAN single point with electric field gradients, 2 runs (6 atoms): 46 s (2,250 k-points) and 74 s (4,693 k-points) on 4 vCPUs (Intel Xeon).", "r²SCAN single point (6 atoms, 1,152 k-points): 34 s on 4 vCPUs (Intel Xeon).", "Together these used 10 vCPU-minutes."]}}